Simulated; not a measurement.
{"material": "amorphous SiO₂/largely crystalline HfO₂ with an oxide layer of Sn, at 10.9×10¹⁴ cations/cm²", "family": "thinner and thicker dipole layers between amorphous silica and largely crystalline hafnia", "design": {"dopant": "Sn", "codopant": null, "share": 50, "cations": 12}, "added_cations_1e14_per_cm2": {"Sn": 10.88}, "method": "Learned potentials made this structure. NEP89 quenched the two films, and PET-MAD relaxed them, and then, with every mass set to 25 u, melted the middle of the stack at 5000 K, held it at 3200 K for 4.5 ps, cooled it to 1400 K in 9 ps and then to 100 K, and relaxed it. r²SCAN at 500 eV (PAW, Γ point, dipole correction) then relaxed it for up to 12 steps, towards 0.12 eV/Å. Atoms tagged 0 stayed where the potentials put them, and those tagged 2 moved as one body. The undoped stacks' and crystalline oxides' values were calculated beforehand in the DFT code, with the same PAW files. A threshold shift is the vacuum step of a blank, which is the same stack with a layer of HfO₂, less this stack's. The blank's layer has as many cations as this one. What HSE06 adds to the blank is taken from a blank with eight. No cell was tested for whether bonds still join the silica to the hafnia.", "check_against_measurements": "At this dose the method failed its check. With La, Al and Y, mean shifts from the blank were 0.37 V off, where predicting no shift gives 0.29, though the three came out in the measured order. From the stack with no layer, which wasn't the check's zero, they were 0.20 V off. The measured values were interpolated or scaled from other doses, and the other elements and quantities are unchecked at this one. No measured shift was compared for Sn.", "limits": "There is no silicon channel, gate metal or fixed charge, and the layer was put at the interface by hand. The potentials have no explicit long-range electrostatics. PET-MAD's energies favour large dipoles more than r²SCAN's do, so it probably exaggerates differences between layers. The slab's free faces can set its gap. The melt's height is fixed by an assumed volume for each oxide, which the added thickness mostly repeats.", "note": "This is one small glass. Its step scatters from glass to glass by 0.6 to 1.2 V, depending on the layer, so only the mean of many is a prediction. A state's shares are as the DFT code divides it among the atoms, and another division would give other shares.", "zero_of_the_shifts": "The blank only adds HfO₂ to HfO₂, which should shift nothing, yet its vacuum step lies 0.41 ± 0.05 V from that of the stack with no layer, for an unknown cause. So the zero of these shifts is unsure by about that much, and those from the blank were mostly more negative than the measured ones.", "threshold_shift_of_all_cells_V": {"mean": 0.073, "standard_error": 0.07, "cells": 122, "mean_from_the_stack_with_no_layer": 0.473}, "r2SCAN": {"vacuum_step_hafnia_less_silica_eV": -1.923, "slab_gap_eV": 2.346, "highest_filled_state_shares": {"O": 0.97, "Si": 0.02, "Hf": 0.0, "Sn": 0.01}, "lowest_empty_state_shares": {"O": 0.59, "Si": 0.01, "Hf": 0.03, "Sn": 0.37}, "threshold_shift_V": 0.18, "largest_force_left_eV_per_angstrom": 0.083, "dopants": {"Sn": {"effective_coordination_number": 5.0, "oxygen_bond_angstrom": 2.044, "share_of_its_oxygens_on_Si": 0.28, "share_of_its_oxygens_on_Hf": 0.39}}, "Si_O_Si_bridges": 43, "oxygens_on_one_Si": 10, "O_O_bonds": 0}, "structure_from_the_learned_potentials": {"cell_angstrom": [10.5, 10.5, 30.0], "elements": "O O O O Si O O Si Si Si O O Si O O O O Si Si O O O O O Si Si O Si O O O O O Si Si Si O Si Si Si Si O O O O O O Si O O O O O O O O O O Si Si Si O O Si O O Si O O O Si O O O O O Hf O O Hf O O O O Hf O O O O O O O Hf O Hf O Hf O O Hf O O Hf Hf Hf Hf O Hf Hf O O Hf O O Hf O O O O O O Hf Hf O Hf O O O O O Hf Hf Hf O O Hf O Hf O O Hf O O O O O O Sn O O Sn O O O O Sn O O Sn O O O O O Sn Sn O Sn Sn O Sn Sn O Sn O O Sn O O O", "tags": "101101000001100010010001011001010111111110001101100101011110111010010001211112222122122111112211122211121112211212122121211121121212222212211222111111111111111111111111111111111111", "positions_angstrom": [[2.477, 6.893, 10.13], [8.428, 9.501, 7.3], [1.046, 2.75, 9.623], [3.823, 6.329, 12.393], [6.46, 1.243, 5.824], [6.437, 8.844, 11.956], [7.334, 5.438, 5.541], [0.918, 10.482, 6.338], [5.293, 10.36, 8.069], [8.407, 6.592, 5.999], [3.147, 2.494, 5.907], [8.825, 7.968, 12.523], [7.297, 7.526, 12.433], [2.041, 4.934, 5.877], [6.105, 4.55, 7.791], [6.341, 0.931, 7.416], [5.24, 10.202, 9.698], [0.314, 2.493, 8.151], [7.405, 8.448, 7.996], [1.661, 10.004, 10.162], [0.814, 1.424, 7.061], [8.409, 8.034, 5.169], [5.873, 8.886, 7.607], [5.026, 5.066, 10.163], [0.693, 5.272, 6.745], [5.945, 8.886, 10.401], [5.811, 1.615, 11.891], [3.574, 0.929, 5.952], [9.287, 2.164, 8.544], [5.121, 2.609, 9.427], [3.861, 0.274, 7.428], [4.907, 0.276, 14.625], [2.281, 0.068, 5.44], [0.506, 9.417, 9.164], [3.546, 7.382, 11.224], [10.09, 8.419, 13.428], [9.605, 9.301, 14.712], [1.039, 6.555, 9.526], [8.932, 1.188, 9.819], [9.42, 2.514, 12.691], [1.909, 9.847, 11.786], [7.872, 6.982, 7.492], [10.147, 10.115, 5.39], [5.003, 0.852, 5.154], [4.845, 7.721, 10.311], [0.127, 7.895, 9.589], [0.218, 3.897, 7.41], [6.311, 2.192, 10.476], [3.092, 8.755, 11.956], [9.927, 5.966, 5.974], [1.153, 6.205, 7.973], [7.164, 6.257, 11.372], [7.592, 0.254, 5.164], [1.821, 9.993, 15.089], [3.555, 4.084, 7.918], [7.328, 1.14, 9.803], [5.713, 4.504, 12.782], [7.094, 3.638, 10.71], [1.012, 3.837, 10.892], [6.264, 4.364, 6.159], [6.274, 4.936, 11.226], [9.703, 10.316, 9.488], [8.015, 3.185, 13.297], [4.898, 4.13, 8.831], [9.217, 1.574, 11.372], [6.743, 2.852, 5.709], [3.355, 4.049, 6.292], [2.489, 3.871, 11.559], [0.94, 9.397, 7.542], [4.732, 4.597, 5.604], [8.635, 9.6, 5.691], [7.332, 8.527, 9.602], [4.55, 9.56, 23.031], [8.86, 9.709, 19.24], [0.636, 4.111, 20.808], [6.055, 0.68, 20.266], [9.662, 4.309, 19.201], [7.319, 0.813, 24.79], [2.021, 9.558, 22.824], [0.779, 2.56, 24.413], [7.318, 7.816, 24.802], [1.389, 8.731, 18.828], [7.318, 4.309, 24.796], [4.875, 4.314, 24.839], [4.584, 0.914, 18.734], [4.875, 7.808, 24.841], [4.554, 2.562, 23.025], [8.499, 7.828, 21.173], [8.358, 0.883, 21.301], [5.914, 4.262, 20.943], [3.175, 4.208, 21.155], [3.052, 0.843, 21.252], [6.024, 2.561, 24.419], [9.797, 9.559, 23.033], [4.418, 4.327, 19.501], [4.074, 7.896, 17.397], [7.086, 2.499, 20.667], [4.877, 0.812, 24.841], [7.27, 6.069, 22.841], [6.022, 9.56, 24.422], [10.456, 3.615, 12.113], [5.884, 2.859, 18.799], [7.35, 2.623, 17.242], [0.774, 6.061, 24.415], [1.862, 2.459, 20.654], [2.065, 9.538, 20.664], [0.741, 0.709, 20.203], [3.436, 7.81, 23.31], [6.018, 6.061, 24.422], [8.432, 4.412, 20.88], [5.606, 5.996, 19.097], [8.683, 7.812, 23.324], [7.46, 0.616, 14.665], [7.268, 9.562, 22.837], [7.01, 6.121, 20.67], [4.553, 6.062, 23.022], [10.131, 4.314, 24.844], [6.179, 0.821, 17.356], [2.072, 7.814, 24.788], [3.275, 2.494, 19.126], [9.799, 6.064, 23.029], [1.646, 5.996, 20.77], [7.405, 9.648, 20.743], [3.83, 9.647, 19.499], [3.439, 4.312, 23.307], [3.09, 6.016, 19.386], [6.029, 8.052, 20.549], [2.025, 2.563, 22.824], [9.589, 7.458, 17.227], [2.072, 4.307, 24.781], [4.355, 7.661, 19.449], [3.441, 0.811, 23.308], [8.687, 4.312, 23.322], [10.132, 0.812, 24.842], [9.801, 2.564, 23.03], [0.777, 9.558, 24.414], [3.507, 0.258, 17.184], [8.689, 0.812, 23.319], [2.072, 0.808, 24.778], [0.229, 5.996, 19.259], [9.896, 7.867, 19.359], [2.023, 6.067, 22.829], [10.13, 7.809, 24.846], [7.274, 2.566, 22.835], [10.148, 1.681, 13.853], [1.941, 7.261, 16.321], [6.721, 6.929, 13.815], [1.862, 3.442, 17.004], [0.485, 10.438, 17.212], [0.484, 5.264, 10.305], [3.013, 0.988, 14.394], [9.031, 1.492, 16.806], [0.289, 7.05, 13.975], [6.85, 8.461, 16.914], [5.877, 5.815, 16.131], [6.992, 5.027, 14.441], [3.563, 4.438, 17.419], [1.726, 2.089, 15.605], [10.35, 0.518, 15.38], [0.624, 2.796, 18.565], [4.149, 2.654, 13.908], [8.151, 6.611, 19.068], [8.572, 5.783, 15.446], [0.671, 7.863, 20.978], [9.932, 0.889, 18.643], [2.226, 9.215, 17.01], [6.566, 3.246, 15.427], [3.581, 4.485, 13.068], [7.623, 6.58, 17.093], [0.41, 4.732, 16.737], [0.118, 6.466, 15.825], [6.352, 9.992, 15.845], [3.024, 5.101, 14.87], [6.196, 1.922, 13.788], [0.549, 9.254, 12.439], [8.528, 2.335, 19.171], [3.808, 6.178, 16.342], [3.209, 7.784, 21.188], [2.363, 0.706, 12.536], [8.127, 4.433, 17.741]]}, "structure_after_r2SCAN": {"cell_angstrom": [10.5, 10.5, 30.0], "elements": "O O O O Si O O Si Si Si O O Si O O O O Si Si O O O O O Si Si O Si O O O O O Si Si Si O Si Si Si Si O O O O O O Si O O O O O O O O O O Si Si Si O O Si O O Si O O O Si O O O O O Hf O O Hf O O O O Hf O O O O O O O Hf O Hf O Hf O O Hf O O Hf Hf Hf Hf O Hf Hf O O Hf O O Hf O O O O O O Hf Hf O Hf O O O O O Hf Hf Hf O O Hf O Hf O O Hf O O O O O O Sn O O Sn O O O O Sn O O Sn O O O O O Sn Sn O Sn Sn O Sn Sn O Sn O O Sn O O O", "tags": "101101000001100010010001011001010111111110001101100101011110111010010001211112222122122111112211122211121112211212122121211121121212222212211222111111111111111111111111111111111111", "positions_angstrom": [[2.541, 6.862, 10.114], [8.428, 9.501, 7.3], [1.078, 2.732, 9.595], [3.862, 6.34, 12.406], [6.46, 1.243, 5.824], [6.5, 8.843, 11.926], [7.334, 5.438, 5.541], [0.918, 10.482, 6.338], [5.293, 10.36, 8.069], [8.407, 6.592, 5.999], [3.147, 2.494, 5.907], [8.943, 7.982, 12.28], [7.418, 7.521, 12.27], [2.041, 4.934, 5.877], [6.105, 4.55, 7.791], [6.341, 0.931, 7.416], [5.232, 10.202, 9.698], [0.314, 2.493, 8.151], [7.405, 8.448, 7.996], [1.773, 10.023, 10.058], [0.814, 1.424, 7.061], [8.409, 8.034, 5.169], [5.873, 8.886, 7.607], [5.039, 5.066, 10.151], [0.693, 5.272, 6.745], [5.965, 8.901, 10.386], [5.85, 1.628, 11.786], [3.574, 0.929, 5.952], [9.287, 2.164, 8.544], [5.132, 2.6, 9.382], [3.861, 0.274, 7.428], [5.049, 0.203, 14.379], [2.281, 0.068, 5.44], [0.559, 9.417, 9.151], [3.6, 7.372, 11.206], [10.19, 8.416, 13.208], [9.678, 9.241, 14.522], [1.088, 6.558, 9.52], [8.954, 1.158, 9.782], [9.506, 2.546, 12.596], [2.021, 9.889, 11.673], [7.872, 6.982, 7.492], [10.147, 10.115, 5.39], [5.003, 0.852, 5.154], [4.904, 7.7, 10.3], [0.2, 7.906, 9.622], [0.218, 3.897, 7.41], [6.357, 2.186, 10.373], [3.158, 8.762, 11.91], [9.927, 5.966, 5.974], [1.153, 6.205, 7.973], [7.259, 6.245, 11.222], [7.592, 0.254, 5.164], [1.933, 9.94, 14.83], [3.555, 4.084, 7.918], [7.354, 1.085, 9.759], [5.796, 4.52, 12.654], [7.155, 3.629, 10.576], [1.092, 3.837, 10.824], [6.264, 4.364, 6.159], [6.358, 4.931, 11.106], [9.757, 10.305, 9.493], [8.111, 3.262, 13.163], [4.898, 4.13, 8.831], [9.239, 1.602, 11.314], [6.743, 2.852, 5.709], [3.355, 4.049, 6.292], [2.597, 3.853, 11.42], [0.94, 9.397, 7.542], [4.732, 4.597, 5.604], [8.635, 9.6, 5.691], [7.358, 8.552, 9.597], [4.713, 9.574, 22.676], [9.008, 9.72, 18.907], [0.806, 4.12, 20.465], [6.209, 0.684, 19.933], [9.863, 4.3, 18.851], [7.482, 0.828, 24.436], [2.184, 9.572, 22.47], [0.942, 2.575, 24.059], [7.482, 7.83, 24.448], [1.586, 8.684, 18.518], [7.482, 4.323, 24.442], [5.039, 4.328, 24.485], [4.726, 0.924, 18.409], [5.038, 7.822, 24.487], [4.718, 2.577, 22.671], [8.659, 7.841, 20.83], [8.513, 0.888, 20.954], [6.074, 4.276, 20.621], [3.339, 4.207, 20.806], [3.244, 0.866, 20.882], [6.187, 2.575, 24.065], [9.96, 9.574, 22.679], [4.588, 4.339, 19.178], [4.244, 7.925, 17.047], [7.245, 2.508, 20.345], [5.04, 0.827, 24.487], [7.433, 6.083, 22.487], [6.186, 9.574, 24.068], [10.582, 3.622, 12.077], [6.036, 2.845, 18.5], [7.503, 2.595, 16.983], [0.937, 6.075, 24.061], [2.025, 2.472, 20.307], [2.227, 9.548, 20.33], [0.902, 0.701, 19.898], [3.599, 7.825, 22.956], [6.182, 6.076, 24.068], [8.598, 4.437, 20.532], [5.762, 6.003, 18.773], [8.846, 7.826, 22.97], [7.599, 0.609, 14.428], [7.432, 9.576, 22.483], [7.175, 6.125, 20.335], [4.716, 6.077, 22.668], [10.294, 4.329, 24.49], [6.324, 0.783, 17.065], [2.235, 7.828, 24.434], [3.416, 2.512, 18.753], [9.962, 6.078, 22.675], [1.804, 6.032, 20.426], [7.549, 9.659, 20.399], [3.986, 9.655, 19.139], [3.602, 4.326, 22.953], [3.245, 6.036, 19.041], [6.184, 8.066, 20.205], [2.189, 2.577, 22.47], [9.756, 7.454, 16.918], [2.235, 4.322, 24.427], [4.52, 7.676, 19.108], [3.604, 0.825, 22.954], [8.85, 4.327, 22.968], [10.295, 0.826, 24.488], [9.965, 2.579, 22.676], [0.94, 9.572, 24.06], [3.647, 0.279, 16.827], [8.852, 0.826, 22.965], [2.235, 0.823, 24.424], [0.366, 6.018, 18.963], [10.042, 7.88, 19.034], [2.186, 6.081, 22.474], [10.293, 7.823, 24.492], [7.437, 2.581, 22.481], [10.223, 1.712, 13.75], [2.097, 7.238, 16.024], [6.914, 6.905, 13.664], [2.059, 3.459, 16.695], [0.649, 10.409, 16.969], [0.532, 5.263, 10.286], [3.165, 0.951, 14.255], [9.167, 1.444, 16.552], [0.423, 7.042, 13.7], [7.018, 8.43, 16.645], [6.008, 5.792, 15.85], [7.159, 4.979, 14.216], [3.751, 4.449, 17.136], [1.858, 2.068, 15.37], [10.462, 0.443, 15.161], [0.793, 2.777, 18.257], [4.271, 2.645, 13.805], [8.287, 6.662, 18.739], [8.757, 5.719, 15.184], [0.825, 7.894, 20.66], [10.087, 0.891, 18.356], [2.39, 9.195, 16.717], [6.658, 3.228, 15.241], [3.672, 4.442, 12.931], [7.786, 6.56, 16.788], [0.565, 4.727, 16.528], [0.28, 6.433, 15.545], [6.513, 9.937, 15.568], [3.006, 5.001, 14.718], [6.281, 1.91, 13.647], [0.626, 9.348, 12.297], [8.698, 2.343, 18.878], [3.948, 6.174, 16.05], [3.372, 7.794, 20.84], [2.498, 0.751, 12.397], [8.265, 4.427, 17.454]]}, "run_times": ["melt and quench of 2 cells with the learned potential PET-MAD, 64 runs (180 atoms): 2,368 to 6,278 s each on 4 vCPUs (AMD EPYC, Intel Xeon).", "r²SCAN relaxation, 126 runs (180 atoms): 95 to 953 s each on 16 vCPUs (AMD EPYC, Intel Xeon).", "HSE06 single point, 4 runs (180 atoms): 495 to 912 s each on 16 vCPUs (AMD EPYC, Intel Xeon)."]}